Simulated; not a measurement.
{"formula": "CuSn2As3", "space_group": "Cc", "property": "Seebeck coefficient against doping and temperature", "of": {"carriers": "electrons"}, "method": {"name": "Boltzmann equation at a constant relaxation time, on HSE06's bands with spin–orbit coupling, as our own script fitted them to its levels and r²SCAN's", "program": "The DFT code and BoltzTraP2 26.3.1", "known_error": "In our tests on five undoped semimetals at 300 K, it had the wrong sign in two, and missed the measured coefficients by 8 to 79 μV/K, while it gave another, Fe₂VAl, a false gap of about 1 eV. In later tests with the DFT code on ScAs and WSi₂, whose bands overlap by over 1 eV, it had the right signs, and missed their small coefficients by up to 7 μV/K. In our tests on 16 doped crystals with gaps under 1 eV in r²SCAN, it missed 66 measured coefficients by 20 μV/K in the median, and nine in ten by under 70."}, "notes": ["BoltzTraP2 interpolated the bands from 644 k-points that symmetry leaves distinct, and misses further points near the edges by about 7 meV.", "The undoped values hang on the gap, and the coefficient above all on the assumption that electrons and holes have the same relaxation time.", "Each mass is that of one parabolic band with as many electrons and the same conductivity or Seebeck coefficient. Those are of the electrons alone, and count the undoped crystal's own among them.", "The values without an axis are for grains of all orientations side by side. In so low a symmetry the axes are the conductivity's principal ones, which are found anew at each doping and temperature.", "While one sign of carrier conducts, the coefficient depends on how the relaxation time changes with energy, and not on its length. The second set of values has scattering in proportion to the density of states, which in doped crystals missed measurements by more, nearly always falling short, and sometimes had the wrong sign.", "Doping only moves the Fermi level in the static crystal's bands, which is crude at 10²¹ per cm³. Phonon drag and polarons are left out, and whether the crystal can be so doped or so heated isn't calculated."], "caution": "Some of these results are doubtful; see the notes after them.", "structure": {"cell": {"a": 7.182, "b": 12.439, "c": 7.197, "beta": 109.65}, "sites": [["Cu", "4a", 0, 0.0806, 0], ["Sn", "4a", 0.0051, 0.2447, 0.5132], ["Sn", "4a", 0.0246, 0.418, 0.0144], ["As", "4a", 0.353, 0.0829, 0.1248], ["As", "4a", 0.3941, 0.2626, 0.623], ["As", "4a", 0.4086, 0.4317, 0.1547]], "relaxed_in": "r²SCAN+rVV10", "starting_structure": "a calculated one from the Alexandria database"}, "values": {"seebeck_coefficient_microvolt_per_K": null}, "ground_state": {"method": "r²SCAN+rVV10", "program": "dft", "energy_above_hull_meV_per_atom": 0, "magnetic_order": "none"}, "notes_on_the_results": {"notes": ["The fit to HSE06's levels misses by more than our check allows. So the figures are only a guide, and aren't counted as this crystal's values.", "The bands are r²SCAN's, corrected by a fit to HSE06's own levels at 62 k-points. Near the edges the fit misses a point that is left out of it by about 62 meV, on average.", "The bands have a gap of 0.02 eV, against an overlap of 0.03 eV in r²SCAN with spin–orbit coupling. A narrow gap or an overlap can change much with the method, and these results with it. HSE06 was made self-consistent on a thin k-mesh, which can widen a narrow gap by about 0.05 eV.", "Within 0.3 eV of their bottom, the conduction bands have minima at a point near k = (0.02, 0.05, 0) (2 valleys, with one spin), at Γ (one valley, with one spin, 0.03 eV higher) and at a point near k = (0.37, 1, −0.37) (2 valleys, 0.25 eV higher). Here k is in the reciprocal axes of the conventional cell. Near the valence band's top the fit misses one of HSE06's own levels by 81 meV. Near the conduction band's bottom the fit misses one of HSE06's own levels by 56 meV, so a valley there may be only the fit's, and the electrons' masses and coefficients may be well off. Valleys with a barrier of under 15 meV between them count as one. Where the coupling parts the spins, a valley that is named for a point may lie beside it.", "If the real crystal has a gap, even HSE06 may leave it too narrow or closed, since the structure was relaxed without one, which can move the bonds that set it.", "The undoped crystal's own electrons and holes change the coefficient by 10 μV/K or more up to 10¹⁸ per cm³ at 300 K, up to 10¹⁸ at 600 K and up to 10¹⁹ at 900 K, and the second set's often at heavier doping and lower temperature too. Those values hang on the gap, and on giving electrons and holes the same relaxation time.", "A null Seebeck coefficient at one doping is where the Fermi level would lie over 0.5 eV beyond the gap, which wasn't calculated.", "The highest power factor is sought among the dopings of 10¹⁷ to 10²¹ per cm³ that give the coefficient the carriers' own sign, and leave the Fermi level within 0.5 eV of the gap. At 300 K its coefficient is under 100 μV/K in size, so the carriers' own conduction of heat would leave a poor thermoelectric.", "The remaining notes are on the crystal's structure and ground state.", "The ground state's bands, in r²SCAN+rVV10, touch or overlap only slightly, and that functional can close a real gap."]}, "run_times": {"this_property": ["r²SCAN single point, 2 runs (12 atoms): 18 s (32 k-points) and 38 s (135 k-points) on 4 vCPUs (AMD EPYC).", "r²SCAN single point with band energies, 3 runs (12 atoms, 84 k-points): from 18 s (bands at 34 k-points) to 25 s (bands at 151 k-points) on 16 vCPUs (AMD EPYC), summing to 63 s.", "r²SCAN single point with band energies (12 atoms, 84 k-points, bands at 6 k-points): 32 s on 4 vCPUs (AMD EPYC).", "r²SCAN+SOC single point with band energies, 16 runs (12 atoms, 4×4×4 k-mesh): from 46 s (bands at 8 k-points) to 2.5 min (bands at 65 k-points) on 16 vCPUs (AMD EPYC), summing to 26 min.", "Gaussian-process model of a hybrid's correction to the bands, 5 runs: 4 to 7 s each on 4 vCPUs (AMD EPYC), summing to 31 s.", "HSE06+SOC single point with band energies, 8 runs (12 atoms, 18 k-points, light settings): from 2.9 min to 4.1 min (both of those: bands at 6 k-points) on 32 vCPUs (AMD EPYC), summing to 27 min.", "BoltzTraP2, band interpolation and Boltzmann transport (12 atoms, 16 bands, 644 irreducible k-points): 40 s on 4 vCPUs (AMD EPYC).", "BoltzTraP2, band interpolation and search for valleys (12 atoms, 16 bands, 644 irreducible k-points): 28 s on 4 vCPUs (AMD EPYC).", "Together these used 22 vCPU-hours."]}}